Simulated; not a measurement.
{"material": "amorphous SiO₂/largely crystalline HfO₂ with an oxide layer of 50% Ge and 50% La, at 3.6×10¹⁴ cations/cm²", "family": "thinner and thicker dipole layers between amorphous silica and largely crystalline hafnia", "design": {"dopant": "La", "codopant": "Ge", "share": 50, "cations": 4}, "added_cations_1e14_per_cm2": {"Ge": 1.81, "La": 1.81}, "method": "Learned potentials made this structure. NEP89 quenched the two films, and PET-MAD relaxed them, and then, with every mass set to 25 u, melted the middle of the stack at 5000 K, held it at 3200 K for 4.5 ps, cooled it to 1400 K in 9 ps and then to 100 K, and relaxed it. r²SCAN at 500 eV (PAW, Γ point, dipole correction) then relaxed it for up to 12 steps, towards 0.12 eV/Å. Atoms tagged 0 stayed where the potentials put them, and those tagged 2 moved as one body. The undoped stacks' and crystalline oxides' values were calculated beforehand in the DFT code, with the same PAW files. A threshold shift is the vacuum step of a blank, which is the same stack with a layer of HfO₂, less this stack's. The blank's layer has as many cations as this one. What HSE06 adds to the blank is taken from a blank with eight. No cell was tested for whether bonds still join the silica to the hafnia.", "check_against_measurements": "At this dose the method failed its check. With La, Al and Y, mean shifts from the blank were 0.165 V off, where predicting no shift gives 0.166, though the three came out in the measured order. From the stack with no layer, which wasn't the check's zero, they were 0.05 V off. The measured values were interpolated or scaled from other doses, and the other elements and quantities are unchecked at this one. No measured shift was compared for Ge. Measured with La alone, in other stacks: −55 mV for each 10¹⁴/cm² (Suarez-Segovia et al., IEEE Electron Device Letters), and −0.35 V from a cap of unknown dose (Sato et al., VLSI Symposium 2008).", "limits": "There is no silicon channel, gate metal or fixed charge, and the layer was put at the interface by hand. The potentials have no explicit long-range electrostatics. PET-MAD's energies favour large dipoles more than r²SCAN's do, so it probably exaggerates differences between layers. The slab's free faces can set its gap. The melt's height is fixed by an assumed volume for each oxide, which the added thickness mostly repeats.", "note": "This is one small glass. Its step scatters from glass to glass by 0.6 to 1.2 V, depending on the layer, so only the mean of many is a prediction. A state's shares are as the DFT code divides it among the atoms, and another division would give other shares.", "zero_of_the_shifts": "The blank only adds HfO₂ to HfO₂, which should shift nothing, yet its vacuum step lies 0.21 ± 0.05 V from that of the stack with no layer, for an unknown cause. So the zero of these shifts is unsure by about that much, and those from the blank were mostly more negative than the measured ones.", "threshold_shift_of_all_cells_V": {"mean": -0.225, "standard_error": 0.069, "cells": 127, "mean_from_the_stack_with_no_layer": -0.007}, "r2SCAN": {"vacuum_step_hafnia_less_silica_eV": -0.678, "slab_gap_eV": 4.019, "highest_filled_state_shares": {"O": 0.93, "Si": 0.0, "Hf": 0.07, "La": 0.0, "Ge": 0.0}, "lowest_empty_state_shares": {"O": 0.04, "Si": 0.01, "Hf": 0.0, "La": 0.95, "Ge": 0.0}, "threshold_shift_V": -1.109, "largest_force_left_eV_per_angstrom": 0.11, "dopants": {"Ge": {"effective_coordination_number": 3.95, "oxygen_bond_angstrom": 1.769, "share_of_its_oxygens_on_Si": 0.12, "share_of_its_oxygens_on_Hf": 0.75}, "La": {"effective_coordination_number": 4.14, "oxygen_bond_angstrom": 2.349, "share_of_its_oxygens_on_Si": 0.22, "share_of_its_oxygens_on_Hf": 0.78}}, "Si_O_Si_bridges": 42, "oxygens_on_one_Si": 12, "O_O_bonds": 0}, "structure_from_the_learned_potentials": {"cell_angstrom": [10.5, 10.5, 28.0], "elements": "O O O O O Si Si O Si Si Si Si O O O O O O Si O O O Si O Si Si O Si Si O O O O O O Si O O O O Si O O O O Si Si Si O O O Si Si Si O O O O O O O Si O O O Si O O Si Si O O Hf O O O Hf Hf O O O O Hf O O Hf O O Hf O Hf O O O Hf O O O O O Hf Hf O O O O O O O Hf O O O O O O O Hf Hf Hf Hf O O O O O Hf O O Hf Hf O O Hf Hf O O Hf Hf O Hf Hf O O O O La O Ge O Ge La O O O", "tags": "00011101110100101100001110110011101000110001010010101100001001111000111112211211212111211122221112222112222221121112112221112222221211211211122111111111111", "positions_angstrom": [[0.65, 7.372, 8.682], [7.923, 1.244, 8.911], [8.606, 9.774, 5.898], [10.423, 2.377, 13.425], [4.968, 10.29, 12.374], [8.061, 6.722, 10.005], [7.054, 9.508, 6.341], [5.154, 8.671, 10.309], [8.114, 2.809, 9.299], [5.412, 7.35, 11.214], [3.577, 5.791, 7.273], [4.628, 10.086, 15.961], [9.646, 9.429, 8.206], [1.666, 3.479, 5.346], [9.066, 7.996, 10.248], [0.365, 2.667, 7.444], [1.13, 1.435, 11.344], [2.133, 6.512, 11.108], [6.63, 6.561, 7.076], [2.725, 1.775, 6.968], [2.504, 6.864, 6.674], [7.392, 6.573, 8.521], [9.214, 1.337, 13.829], [10.171, 6.436, 19.156], [9.515, 4.194, 11.2], [6.426, 0.661, 8.648], [5.53, 0.685, 9.973], [1.063, 2.695, 12.371], [10.016, 9.482, 6.638], [9.395, 3.806, 5.573], [9.531, 3.032, 10.078], [9.158, 5.589, 10.446], [0.666, 8.116, 14.477], [0.58, 0.2, 6.454], [8.055, 2.331, 14.515], [1.262, 1.297, 7.457], [8.175, 3.65, 7.886], [7.003, 2.709, 5.647], [7.062, 3.169, 10.488], [4.673, 6.152, 10.483], [0.353, 3.848, 6.297], [1.536, 0.612, 8.886], [5.041, 6.431, 7.365], [0.565, 4.162, 11.739], [3.737, 4.37, 6.527], [4.422, 9.128, 13.375], [5.783, 1.675, 5.956], [3.136, 2.977, 5.962], [6.624, 4.414, 14.347], [4.432, 2.27, 5.229], [3.089, 10.261, 10.674], [7.929, 3.869, 6.3], [3.174, 5.566, 10.325], [1.591, 0.221, 10.419], [6.676, 9.743, 7.914], [6.801, 7.912, 6.171], [5.627, 1.62, 7.591], [6.175, 0.134, 5.514], [4.931, 7.702, 12.729], [0.434, 5.36, 6.914], [0.163, 8.031, 6.221], [10.298, 8.571, 9.38], [0.64, 9.365, 10.551], [5.087, 2.749, 12.57], [2.856, 9.176, 13.703], [0.928, 6.899, 7.127], [2.892, 5.455, 8.704], [7.207, 5.324, 6.189], [4.676, 10.132, 10.806], [3.779, 3.676, 12.594], [3.315, 4.129, 11.089], [4.007, 4.931, 13.639], [8.588, 10.266, 18.711], [1.469, 10.492, 20.758], [10.213, 8.097, 22.768], [5.153, 5.575, 16.505], [5.048, 5.072, 18.574], [3.216, 1.409, 21.242], [6.879, 9.177, 18.397], [10.29, 1.164, 19.163], [6.718, 0.039, 22.713], [3.319, 0.974, 18.804], [10.214, 6.657, 21.245], [10.056, 0.194, 14.602], [4.355, 3.005, 15.581], [6.637, 2.216, 17.644], [4.965, 7.772, 20.954], [3.155, 8.976, 19.181], [1.475, 9.964, 18.582], [0.807, 6.149, 16.715], [4.966, 9.245, 22.343], [8.477, 5.244, 20.759], [3.216, 0.04, 22.714], [8.462, 7.77, 20.957], [7.057, 2.72, 12.517], [5.385, 9.426, 14.686], [10.084, 3.98, 18.658], [6.712, 8.098, 22.771], [4.965, 2.523, 20.951], [6.717, 5.288, 22.714], [4.966, 3.995, 22.342], [10.422, 2.388, 17.477], [1.533, 8.953, 16.82], [10.218, 5.288, 22.718], [3.216, 5.29, 22.716], [3.216, 8.1, 22.769], [8.477, 10.492, 20.759], [1.468, 5.242, 20.759], [10.218, 0.038, 22.716], [8.543, 5.286, 18.612], [7.061, 3.87, 18.598], [8.466, 2.521, 20.956], [5.334, 0.724, 16.915], [1.312, 0.993, 16.927], [8.936, 8.032, 16.259], [1.465, 7.77, 20.958], [8.191, 5.426, 16.593], [1.285, 5.325, 18.455], [3.214, 6.66, 21.243], [6.713, 6.659, 21.245], [1.466, 9.245, 22.344], [3.232, 5.887, 18.92], [8.477, 1.372, 17.328], [3.289, 0.41, 15.598], [4.97, 10.496, 20.758], [10.218, 2.848, 22.766], [8.466, 9.244, 22.344], [6.714, 2.849, 22.767], [1.468, 2.52, 20.954], [1.468, 3.994, 22.343], [8.671, 4.405, 14.885], [3.218, 2.848, 22.768], [6.61, 1.106, 19.195], [3.244, 2.128, 17.062], [6.715, 1.411, 21.243], [1.87, 3.481, 17.614], [9.974, 3.412, 15.888], [8.469, 3.994, 22.343], [4.821, 9.916, 18.779], [10.15, 9.156, 18.738], [1.421, 9.932, 15.197], [10.217, 1.407, 21.242], [4.967, 5.245, 20.757], [8.559, 4.14, 12.521], [6.974, 6.919, 11.174], [8.277, 1.076, 12.493], [6.774, 7.569, 16.661], [2.475, 2.835, 13.111], [5.015, 4.52, 15.061], [4.707, 3.169, 18.121], [10.292, 7.122, 15.687], [0.541, 7.127, 12.434], [6.671, 6.396, 18.944], [9.797, 6.009, 14.281], [4.608, 8.843, 16.981]]}, "structure_after_r2SCAN": {"cell_angstrom": [10.5, 10.5, 28.0], "elements": "O O O O O Si Si O Si Si Si Si O O O O O O Si O O O Si O Si Si O Si Si O O O O O O Si O O O O Si O O O O Si Si Si O O O Si Si Si O O O O O O O Si O O O Si O O Si Si O O Hf O O O Hf Hf O O O O Hf O O Hf O O Hf O Hf O O O Hf O O O O O Hf Hf O O O O O O O Hf O O O O O O O Hf Hf Hf Hf O O O O O Hf O O Hf Hf O O Hf Hf O O Hf Hf O Hf Hf O O O O La O Ge O Ge La O O O", "tags": "00011101110100101100001110110011101000110001010010101100001001111000111112211211212111211122221112222112222221121112112221112222221211211211122111111111111", "positions_angstrom": [[0.65, 7.372, 8.682], [7.923, 1.244, 8.911], [8.606, 9.774, 5.898], [10.342, 2.2, 13.321], [4.91, 10.111, 12.314], [8.073, 6.648, 10.005], [7.054, 9.508, 6.341], [5.209, 8.532, 10.235], [8.098, 2.802, 9.287], [5.427, 7.203, 11.142], [3.577, 5.791, 7.273], [4.561, 9.746, 15.865], [9.646, 9.429, 8.206], [1.666, 3.479, 5.346], [9.059, 7.929, 10.227], [0.365, 2.667, 7.444], [1.222, 1.338, 11.334], [2.2, 6.431, 11.102], [6.63, 6.561, 7.076], [2.725, 1.775, 6.968], [2.504, 6.864, 6.674], [7.392, 6.573, 8.521], [9.155, 1.094, 13.639], [10.09, 6.028, 19.06], [9.484, 4.09, 11.198], [6.426, 0.661, 8.648], [5.53, 0.593, 9.966], [1.034, 2.582, 12.355], [10.016, 9.482, 6.638], [9.395, 3.806, 5.573], [9.529, 2.964, 10.049], [9.163, 5.51, 10.458], [0.608, 7.84, 14.412], [0.58, 0.2, 6.454], [8.003, 2.038, 14.393], [1.262, 1.297, 7.457], [8.175, 3.65, 7.886], [7.003, 2.709, 5.647], [7.035, 3.171, 10.446], [4.734, 5.971, 10.425], [0.353, 3.848, 6.297], [1.536, 0.612, 8.886], [5.041, 6.431, 7.365], [0.533, 4.064, 11.747], [3.737, 4.37, 6.527], [4.349, 8.92, 13.272], [5.783, 1.675, 5.956], [3.136, 2.977, 5.962], [6.586, 4.076, 14.242], [4.432, 2.27, 5.229], [3.103, 10.071, 10.532], [7.929, 3.869, 6.3], [3.202, 5.465, 10.312], [1.626, 0.129, 10.386], [6.676, 9.743, 7.914], [6.801, 7.912, 6.171], [5.627, 1.62, 7.591], [6.175, 0.134, 5.514], [4.863, 7.508, 12.626], [0.434, 5.36, 6.914], [0.163, 8.031, 6.221], [10.276, 8.55, 9.379], [0.619, 9.333, 10.534], [5.01, 2.547, 12.442], [2.778, 8.961, 13.58], [0.928, 6.899, 7.127], [2.892, 5.455, 8.704], [7.207, 5.324, 6.189], [4.685, 9.98, 10.737], [3.74, 3.518, 12.535], [3.266, 4.011, 11.045], [4.026, 4.731, 13.608], [8.509, 9.85, 18.604], [1.386, 10.036, 20.659], [10.131, 7.641, 22.669], [5.12, 5.211, 16.444], [4.988, 4.662, 18.496], [3.134, 0.952, 21.143], [6.789, 8.769, 18.3], [10.224, 0.737, 19.051], [6.635, -0.418, 22.614], [3.227, 0.557, 18.675], [10.132, 6.201, 21.146], [10.013, -0.076, 14.346], [4.323, 2.658, 15.495], [6.572, 1.813, 17.555], [4.882, 7.315, 20.856], [3.051, 8.561, 19.05], [1.375, 9.578, 18.471], [0.786, 5.826, 16.646], [4.883, 8.789, 22.244], [8.394, 4.787, 20.66], [3.133, -0.417, 22.616], [8.38, 7.313, 20.858], [6.99, 2.572, 12.47], [5.329, 9.149, 14.578], [9.998, 3.586, 18.56], [6.629, 7.641, 22.672], [4.883, 2.067, 20.852], [6.634, 4.832, 22.615], [4.883, 3.538, 22.243], [10.324, 2.003, 17.383], [1.424, 8.629, 16.684], [10.136, 4.832, 22.619], [3.133, 4.834, 22.617], [3.134, 7.643, 22.67], [8.394, 10.035, 20.66], [1.385, 4.786, 20.66], [10.135, -0.419, 22.617], [8.463, 4.896, 18.527], [6.982, 3.478, 18.475], [8.383, 2.064, 20.857], [5.279, 0.348, 16.829], [1.217, 0.645, 16.777], [8.883, 7.73, 16.177], [1.382, 7.314, 20.859], [8.128, 5.104, 16.508], [1.212, 4.93, 18.366], [3.132, 6.203, 21.145], [6.631, 6.202, 21.146], [1.383, 8.788, 22.245], [3.16, 5.467, 18.847], [8.403, 0.968, 17.22], [3.23, 0.088, 15.52], [4.888, 10.04, 20.659], [10.135, 2.391, 22.667], [8.384, 8.787, 22.245], [6.631, 2.393, 22.668], [1.386, 2.064, 20.856], [1.386, 3.537, 22.244], [8.659, 4.11, 14.818], [3.135, 2.392, 22.669], [6.557, 0.697, 19.097], [3.172, 1.78, 16.971], [6.632, 0.954, 21.144], [1.786, 3.099, 17.529], [9.915, 3.069, 15.818], [8.386, 3.538, 22.244], [4.712, 9.497, 18.676], [10.067, 8.741, 18.648], [1.352, 9.669, 15.088], [10.134, 0.951, 21.143], [4.884, 4.788, 20.658], [8.518, 3.986, 12.493], [6.997, 6.804, 11.182], [8.221, 0.936, 12.285], [6.714, 7.211, 16.57], [2.42, 2.756, 13.124], [4.991, 4.176, 15.002], [4.63, 2.764, 18.045], [10.275, 6.838, 15.65], [0.514, 6.88, 12.389], [6.595, 5.992, 18.868], [9.789, 5.717, 14.259], [4.514, 8.475, 16.842]]}, "run_times": ["melt and quench of 2 cells with the learned potential PET-MAD, 64 runs (155 atoms): 2,180 to 5,433 s each on 4 vCPUs (AMD EPYC, Intel Xeon).", "r²SCAN relaxation, 128 runs (155 atoms): 104 to 811 s each on 16 vCPUs (AMD EPYC, Intel Xeon).", "HSE06 single point, 4 runs (155 atoms): 494 to 588 s each on 16 vCPUs (AMD EPYC)."]}